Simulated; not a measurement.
{"formula": "Ca2Sb2O7", "space_group": "Imma", "property": "point defect", "of": {"defect": "Li on Ca's site", "site": ["Ca", "4a", 0, 0, 0]}, "method": {"name": "DD-RSH-CAM supercell at one k-point, with the atoms held where r²SCAN left them after a search in PBEsol, and corrected for its size", "program": "VASP 6.6.1, with our DFT code for the band gap and the permittivities, and pydefect 0.10.1 for the correction", "known_error": "Four deep acceptors' levels were 0.4 to 1.2 eV deeper than measured."}, "notes": ["Charges from +1 to −1 were calculated, in a supercell of 88 atoms whose images lie 10.5 Å apart. There, at one mean-value k-point, away from Γ, VASP relaxed twelve defect structures with PBEsol, and then, with r²SCAN, the best at each charge that the defect held. A relaxation stops, often at its first step in the second functional, once it is predicted to gain under 4 meV more in the first or 8 meV in the second, and that gain is counted. One that runs out of steps may have up to 50 meV left. The size correction (after Kumagai and Oba) uses a static permittivity of 12 to 21 by axis. Of two sites it is on the one that is lowest at a charge of −1, by 0.32 eV in PBEsol. Its other charges were started only there, and on another site its levels may differ.", "VASP then ran DD-RSH-CAM on three of the defect's structures and on the perfect cell, with the atoms held. Those are the states that were stable in r²SCAN or might become so, and the hybrid hasn't tested any other charge. The valence-band top is the perfect cell's highest level, moved by r²SCAN's step from its k-point to the true top, and the gap of 5.4 eV is DD-RSH-CAM's by our DFT code. These values leave out spin–orbit coupling, which hardly changes the ground state's gap. DD-RSH-CAM's share of exact exchange falls from 100% at short range to 27% at long range, which is the inverse of the crystal's electronic permittivity, and is half way between at 0.3 Å.", "This Li has no valence electron left to give once the defect's charge is −1, so at +1 the further holes are on the host's atoms. Only the nearest neighbours are listed, so longer bonds may be left out.", "The remaining notes are on the crystal's structure and ground state.", "The gap in r²SCAN is typically 20 to 30% too narrow, by our tests."], "caution": "Some of these results are doubtful; see the notes after them.", "values": {"host_band_gap_eV": 5.43, "stable_charges": [1, 0, -1], "further_charges_may_be_stable": true, "transition_levels": [{"charges": "+1/0", "above_valence_band_eV": 1.16, "below_conduction_band_eV": 4.28}, {"charges": "0/-1", "above_valence_band_eV": 2.23, "below_conduction_band_eV": 3.2}]}, "structure": {"cell": {"a": 7.314, "b": 10.228, "c": 7.479}, "sites": [["Ca", "4a", 0, 0, 0], ["Ca", "4c", 0.25, 0.25, 0.25], ["Sb", "4b", 0, 0, 0.5], ["Sb", "4d", 0.25, 0.25, 0.75], ["O", "4e", 0, 0.25, 0.8472], ["O", "8h", 0, 0.0938, 0.2713], ["O", "16j", 0.2086, 0.1182, 0.5634]], "relaxed_in": "r²SCAN", "starting_structure": "a calculated one from the Materials Project"}, "ground_state": {"method": "r²SCAN", "program": "our DFT code", "energy_above_hull_meV_per_atom": 0, "magnetic_order": "none"}, "notes_on_the_results": {"notes": ["As the Fermi level rises through the gap, the defect's charge goes from +1 to 0, then −1. (+1/0) lies 1.16 eV above the valence-band top and 4.28 eV below the conduction-band bottom. (0/−1) lies 2.23 eV above the valence-band top and 3.20 eV below the conduction-band bottom.", "Counting from the valence-band top, the study from r²SCAN's energies, in HSE06's gap of 3.8 eV, has (0/−1) at 1.23 eV. That puts (0/−1) 2.56 eV below HSE06's conduction-band bottom. That study's energy at a charge of 0 isn't plain r²SCAN's, whose self-interaction tends to spread a carrier. The trapped hole's energy is taken from its orbital, as calculated in the same structure without that carrier.", "At a charge of −1, it has 4 O at 2.13 to 2.21 Å, where Ca had 6 O at 2.24 to 2.50 Å (of which 2 O are now 2.87 to 2.92 Å away), and lies 0.4 Å off the site. At a charge of 0, with one unpaired electron and 91% of the atoms' spin on one O, it has 4 O at 1.99 to 2.25 Å, where Ca had 6 O at 2.24 to 2.50 Å (of which 2 O are now 2.91 Å away), and lies 0.4 Å off the site. At a charge of +1, it has 6 O at 1.92 to 2.67 Å, where Ca had 6 O at 2.24 to 2.50 Å, and lies 0.3 Å off the site, and one O atom has moved 1.0 Å off its site, and two O have formed a bond of 1.53 Å.", "At a charge of 0, DD-RSH-CAM leaves a force of 1.1 eV/Å, net of any in the perfect cell, on an atom, so that state might gain up to some tenths of an eV by relaxing. With self-interaction taken out, the study in r²SCAN traps a hole 1.23 eV from the valence-band top, at a charge of 0. Methods can differ by half an eV or more on such a carrier, even on one structure.", "No starting structure put a second hole into the first one's distortion, so a state with two may lie lower than any here, which would deepen its level or add one.", "In the study in r²SCAN, the last hole at a charge of +1 is bound hardly more deeply, if at all, than one that traps itself in the perfect crystal, which gains 0.66 eV with its self-interaction avoided. So it may belong or pass to the host, and that charge may not be stable. In our tests on nine oxides of Zn, Cd or main-group metals, DD-RSH-CAM's gap was always wider than the measured one, by 0.7 eV on average. So this gap may be too wide, and levels may lie nearer one edge or both than is given.", "The remaining notes are on the crystal's structure and ground state.", "Only estimates put some other structures of this formula higher, so one may still be lower. They rest partly on a stored DFT result in our DFT code's r²SCAN+rVV10, shifted by a fit to the scale of our DFT code's r²SCAN, and partly on structures that a learned potential relaxed, and DFT didn't."]}, "run_times": {"this_property": ["Our DFT code, r²SCAN DFPT permittivity and Born charges with their ground state (22 atoms, 45 k-points, further k-points of its own for the field's response): 19 s on 16 vCPUs (AMD EPYC).", "Our DFT code, RPA@r²SCAN dielectric matrix at one q-point with its ground state (22 atoms, 4 k-points, 1,167 empty bands, 150 eV screening cutoff): 28 s on 16 vCPUs (AMD EPYC).", "Our DFT code, DD-RSH-CAM single point (22 atoms, 45 k-points): 91 s on 16 vCPUs (AMD EPYC).", "Our DFT code, DD-RSH-CAM's screened stand-in single point with band energies (22 atoms, 45 k-points, bands at 2 k-points): 2.1 min on 16 vCPUs (AMD EPYC).", "Our DFT code, r²SCAN single point (22 atoms, 45 k-points): 6 s on 4 vCPUs (Intel Xeon 6975P-C).", "Our DFT code, HSE06 single point with band energies (22 atoms, 45 k-points, bands at 2 k-points): 1.9 min on 16 vCPUs (AMD EPYC).", "Our DFT code, r²SCAN single point with band energies (22 atoms, 4×4×4 k-mesh, bands at 4 k-points): 14 s on 4 vCPUs (Intel Xeon 6975P-C).", "Our DFT code, r²SCAN DFPT Γ-point phonons, permittivity and Born charges with their ground state (22 atoms, 45 k-points, further k-points of its own for the field's response): 55 s on 16 vCPUs (AMD EPYC).", "pydefect, finite-size charge corrections, 24 runs: 2 to 5 s each on 4 vCPUs (AMD EPYC), summing to 65 s.", "Its runs, timed or not, include those on the perfect crystal, and the semilocal search for the defect's structures."]}}